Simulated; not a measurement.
{"formula": "C8H24N4P4", "space_group": "I4_1/a", "property": "effective masses", "method": {"name": "r²SCAN+rVV10 without spin–orbit coupling or phonons, as the bare bands' conductivity masses, averaged over each edge's carriers at 300 K", "program": "The DFT code and BoltzTraP2 26.3.1"}, "notes": ["A carrier's mass is the harmonic mean over directions.", "The distance to the next band is the least at one k-point, among the states within 0.1 eV of the edge.", "The remaining notes are on the crystal's structure and ground state.", "In a crystal of molecules, the gap in r²SCAN+rVV10 was typically 35 to 45% narrower than by G₀W₀ in our tests."], "caution": "Some of these results are doubtful; see the notes after them.", "values": {"electron_mass_mₑ": 0.65, "electron_density_of_states_mass_mₑ": 0.64, "effective_density_of_conduction_states_at_300_K_per_cm3": 1.3e+19, "conduction_bottom_at": "Γ", "distance_to_the_next_conduction_band_eV": 0.69, "hole_mass_mₑ": 5.0, "hole_masses_by_direction_mₑ": {"in the ab plane": 3.5, "along c": 42}, "hole_density_of_states_mass_mₑ": 5.8, "effective_density_of_valence_states_at_300_K_per_cm3": 3.5e+20, "valence_top_at": "Γ", "distance_to_the_next_valence_band_eV": 0.06}, "structure": {"origin_choice": 2, "cell": {"a": 15.345, "c": 6.392}, "sites": [["C", "16f", 0.0887, 0.0431, 0.2718], ["C", "16f", 0.1173, 0.1019, 0.8561], ["H", "16f", 0.0542, 0.0534, 0.4191], ["H", "16f", 0.0679, 0.4819, 0.7998], ["H", "16f", 0.0971, 0.3575, 0.5106], ["H", "16f", 0.0868, 0.0418, 0.8013], ["H", "16f", 0.1591, 0.437, 0.3725], ["H", "16f", 0.1585, 0.0404, 0.305], ["P", "16f", 0.0662, 0.1332, 0.0993], ["N", "16f", 0.0352, 0.3628, 0.0444]], "relaxed_in": "r²SCAN+rVV10", "starting_structure": "a measured one from the Crystallography Open Database"}, "ground_state": {"method": "r²SCAN+rVV10", "program": "dft", "energy_above_hull_meV_per_atom": 15, "magnetic_order": "none"}, "notes_on_the_results": {"on_the_method": {"known_error": "We have no test on crystals of molecules or on bands as narrow as its holes', whose masses depend strongly on the functional, and whose real carriers often hop as small polarons."}}, "run_times": {"this_property": ["r²SCAN+rVV10 single point with band energies, 7 runs (80 atoms, 24 k-points): from 10 s (bands at 15 k-points) to 78 s (bands at 320 k-points) on 16 vCPUs (AMD EPYC), summing to 4.4 min.", "BoltzTraP2, band interpolation and Boltzmann transport (80 atoms, 8 bands, 270 irreducible k-points): 8 s on 4 vCPUs (AMD EPYC).", "Together these used 71 vCPU-minutes."]}}